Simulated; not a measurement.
{"formula": "Ti4Co3Rh", "space_group": "R-3m", "property": "electric field gradients and quadrupole couplings", "method": {"name": "r²SCAN", "program": "dft", "known_error": "In our tests on 74 crystals, none a known magnet or with a U, 83 quadrupole couplings lay typically 10% from the measured ones, but small ones can be far off, and in four salts with nearly degenerate d orbitals Fe's Mössbauer splittings were mostly 1.6 to 3 times too large."}, "notes": ["The gradients are for atoms at rest. Vzz is the tensor's principal value of largest size. A coupling is the size of eQVzz/h, for the isotope's tabulated quadrupole moment Q (Stone, IAEA, INDC(NDS)-0833, 2021). A site's number counts its element's sites in the structure's order.", "The gradients are those of the magnetic state, whose order, uneven filling of the orbitals or slight distortion can give a site a gradient or an asymmetry that the structure's symmetry forbids. Where it makes a site's atoms differ, the largest is given. An NQR line leaves out the hyperfine field of that order, which would split it.", "The remaining notes are on the crystal's structure and ground state.", "r²SCAN puts the magnetic metals Cr, Fe and Co too low in energy beside many of their compounds, so one that has been made can seem unstable, most of all where that element is among its competing phases.", "r²SCAN can give a metal moments that are too large, or that the real one lacks, and can choose the wrong order."], "caution": "Some of these results are doubtful; see the notes after them.", "values": {"sites": {"Ti1": {"Vzz_1e21_V_per_m2": 0.26, "asymmetry": 0.0, "isotope": "49Ti", "quadrupole_coupling_size_MHz": 1.56, "highest_NQR_line_MHz": 0.334}, "Ti2": {"Vzz_1e21_V_per_m2": -0.42, "asymmetry": 0.0, "isotope": "49Ti", "quadrupole_coupling_size_MHz": 2.53, "highest_NQR_line_MHz": 0.543}, "Co1": {"Vzz_1e21_V_per_m2": 0.69, "asymmetry": 0.0, "Vzz_axis": "along c (towards a neighbouring Ti)", "isotope": "59Co", "quadrupole_coupling_size_MHz": 7.03, "highest_NQR_line_MHz": 1.51}, "Co2": {"Vzz_1e21_V_per_m2": -0.08, "asymmetry": 0.0, "Vzz_axis": "along c (towards a neighbouring Ti)", "isotope": "59Co", "quadrupole_coupling_size_MHz": 0.774, "highest_NQR_line_MHz": 0.166}, "Rh": {"Vzz_1e21_V_per_m2": -1.64, "asymmetry": 0.0}}}, "structure": {"cell": {"a": 4.266, "c": 20.938}, "sites": [["Ti", "6c", 0, 0, 0.1226], ["Ti", "6c", 0, 0, 0.3725], ["Co", "3a", 0, 0, 0], ["Co", "6c", 0, 0, 0.2502], ["Rh", "3b", 0, 0, 0.5]], "relaxed_in": "r²SCAN", "starting_structure": "a calculated one from the Alexandria database"}, "ground_state": {"method": "r²SCAN", "program": "dft", "energy_above_hull_meV_per_atom": 3, "magnetic_order": "ferromagnetic"}, "notes_on_the_results": {"notes": ["By Löwdin's projections, Co1's d orbitals hold 7.76 electrons, and dxy + dx²−y² − (dxz + dyz)/2 − dz² is +0.01, with z along the axis of Vzz; Co2's d orbitals hold 7.78 electrons, and dxy + dx²−y² − (dxz + dyz)/2 − dz² is 0.00, with z along the axis of Vzz. These counts move charge from anions to cations, so they compare only between sites with like neighbours, and to about 0.03 electron. A positive imbalance makes Vzz more positive, but uneven p orbitals, which aren't counted, often outweigh it.", "At Ti1, Ti2 and Rh, a coarser mesh of k-points may change the gradient by up to a quarter, or by 0.04 × 10²¹ V/m² where it is small."]}, "run_times": {"this_property": ["r²SCAN single point with electric field gradients, 2 runs (8 atoms, spin-polarised): 40 s (1,728 k-points) and 86 s (4,000 k-points) on 16 vCPUs (AMD EPYC).", "r²SCAN single point (8 atoms, 864 k-points, spin-polarised): 87 s on 4 vCPUs (AMD EPYC).", "Together these used 39 vCPU-minutes."]}}